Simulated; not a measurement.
{"formula": "HfAgAu2", "space_group": "Pmmn", "property": "Mössbauer parameters", "of": {"nucleus": "197Au"}, "method": {"name": "r²SCAN", "program": "dft", "known_error": "Those of linear gold(I) were 11 to 38% too small, and those of square-planar gold(III) up to 1.9 mm/s off, most of all where the measured one is near zero."}, "notes": ["Spin–orbit coupling is left out, which can move the gradients at and beside Hf and Au. In our tests it moved some heavy elements' by next to nothing, and Bi's in Bi₂Se₃ by over half.", "The line was fitted to shifts from −1.47 to +2.45 mm/s, so one outside that range may be further off."], "values": {"sites": {"Au": {"isomer_shift_mm_per_s": null, "quadrupole_splitting_mm_per_s": 0.81, "Vzz_1e21_V_per_m2": 7.64, "asymmetry": 0.16, "Vzz_axis": "at 78° to its shortest bond (to Ag)"}}}, "structure": {"origin_choice": 2, "cell": {"a": 4.787, "b": 6.213, "c": 4.831}, "sites": [["Hf", "2a", 0.25, 0.25, 0.1799], ["Ag", "2b", 0.25, 0.75, 0.1831], ["Au", "4e", 0.25, 0.5039, 0.6842]], "relaxed_in": "r²SCAN", "starting_structure": "a calculated one from the Alexandria database"}, "ground_state": {"method": "r²SCAN", "program": "dft", "energy_above_hull_meV_per_atom": 52, "magnetic_order": "none"}, "notes_on_the_results": {"notes": ["The parameters are for atoms at rest. Velocities are for the γ ray of 77.3 keV. The splitting has the sign of eQVzz, for the ground level's tabulated quadrupole moment Q of +547 mb (Stone, IAEA, INDC(NDS)-0833, 2021).", "At Au the isomer shift comes out as +4.20 mm/s.", "By Löwdin's projections in the DFT code, Au's d orbitals hold 9.59 electrons, and dxy + dx²−y² − (dxz + dyz)/2 − dz² is −0.03, with z along the axis of Vzz. These counts move charge from anions to cations, so they compare only between sites with like neighbours, and to about 0.03 electron. A positive imbalance makes Vzz more positive, but uneven p orbitals, which aren't counted, often outweigh it.", "The isomer shift is against a source in Pt, from the density at the nucleus by a straight line that is fitted to the measured shifts of 12 sites. It misses those by nearly a fifth of their range, so the shift isn't given as a value."]}, "run_times": {"this_property": ["r²SCAN single point with electric field gradients (8 atoms, 2,592 k-points): 2.3 min on 4 vCPUs (Intel Xeon).", "r²SCAN single point with electric field gradients on a coarser k-mesh as a check (8 atoms, 1,260 k-points): 3.1 min on 4 vCPUs (Intel Xeon).", "r²SCAN single point (8 atoms, 560 k-points): 38 s on 4 vCPUs (AMD EPYC).", "Together these used 24 vCPU-minutes."]}}